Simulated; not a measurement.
{"formula": "La3Cu3Bi4", "space_group": "I-43d", "property": "electronic permittivity and Born charges", "method": {"name": "HSE06 perturbation theory, with the ions held, on the structure from r²SCAN+rVV10", "program": "dft", "known_error": "In our tests of HSE06 on 19 crystals without moments, the electronic permittivity was typically 2% from the measured one, and at worst 35% too low."}, "notes": ["The structure's stability wasn't tested in HSE06.", "The remaining notes are on the crystal's structure and ground state.", "The ground state's band edges weren't searched for again with spin–orbit coupling, so its gap with that may be too wide. The ground state's two gaps alone don't show whether spin–orbit coupling has inverted the bands.", "With spin–orbit coupling a gap in r²SCAN+rVV10 is usually too narrow, unless the bands are inverted, so it needn't be nearer the real one than the gap without."], "caution": "Some of these results are doubtful; see the notes after them.", "values": {"electronic_permittivity": null, "refractive_index": null, "principal_refractive_indices": null, "birefringence": null, "reflectance_below_the_gap": null, "electronic_polarisability_Å3_per_formula_unit": null, "electronic_permittivity_tensor": null, "born_charges_e": null}, "structure": {"cell": {"a": 10.024}, "sites": [["La", "12a", 0.375, 0, 0.25], ["Cu", "12b", 0.875, 0, 0.25], ["Bi", "16c", 0.0805, 0.0805, 0.0805]], "relaxed_in": "r²SCAN+rVV10", "starting_structure": "a calculated one from the Materials Project"}, "ground_state": {"method": "r²SCAN+rVV10", "program": "dft", "energy_above_hull_meV_per_atom": 8, "magnetic_order": "none"}, "notes_on_the_results": {"notes": ["The numbers that follow are only as calculated, and are too unsure to count as results. The response to a field didn't converge with the k-points of our usual mesh, and no finer one was run.", "Electronic permittivity ε∞, with the ions held: 21.27. Well below the gap and above the vibrations, the mean gives a refractive index of 4.612.", "Born charges in e, as means over directions: La +3.21 (principal values +2.80, +2.80 and +4.03), Cu −0.06 (principal values −0.32, −0.32 and +0.44), Bi −2.36.", "Where the gap without exact exchange is narrow or closed, as it is here, HSE06's electronic permittivity can be far off.", "Spin–orbit coupling may invert the bands, and these values, which leave it out, could then be far off.", "The remaining notes are on the crystal's structure and ground state.", "In r²SCAN+rVV10, a gap as narrow as this crystal's is often half the real one, or less."]}, "run_times": {"this_property": ["HSE06 single point (20 atoms, 3×3×3 k-mesh): 60 s on 16 vCPUs (AMD EPYC).", "HSE06 DFPT permittivity and Born charges with their ground state (20 atoms, 3×3×3 k-mesh): 10 min on 32 vCPUs (AMD EPYC).", "Together these used 5.9 vCPU-hours."]}}